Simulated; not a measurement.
{"formula": "TaCr2", "space_group": "Fd-3m", "property": "lattice thermal conductivity", "of": {"temperature_K": 300}, "method": {"name": "the phonons' Boltzmann equation with three-phonon, four-phonon and isotope scattering but none by electrons, and wave-like tunnelling between branches, on forces from r²SCAN", "program": "The DFT code, phono3py 4.13 and FourPhonon 1.3, with our own scripts for the force constants", "known_error": "In our test on six metals, against the lattice's part in published calculations that have the electrons' scattering, three came within 15% and three were about 2 to 4 times too high, and four carbides and nitrides that we checked for their high values were 4 to 9 times too high."}, "notes": ["The conductivity is a mean over directions, for the perfect lattice as it is at 0 K, whether or not that survives to this temperature.", "The force constants were fitted to the forces in 78 randomly displaced supercells, without the long-range forces of Born charges, which need a gap.", "In r²SCAN the crystal has no gap, or one of under 0.1 eV. Heat that electrons carry, which is most of a good metal's, is left out, and so is their scattering of phonons. In our test, InAs, InSb and black phosphorus, whose calculated gaps are under 0.1 eV, came within 13% of their measured conductivities. Cu, TiC and θ-TaN came within 15% of the lattice's part in published calculations that have that scattering, but W was 4 times as high. Al was about 2 to 3.5 times as high as published even without it. TiN, HfN, TaC and NbC, which were checked for their high values, were 4 to 9 times as high as published lattice parts.", "The strongest bonds set the cubic forces' share, which says little of a loosely held atom.", "The carriers' medians are weighted by the heat that each mode carries, and that of the free path needn't be the product of the other two. These medians follow whichever modes still carry the heat, so more scattering can raise them.", "Branches are counted from the lowest at each wavevector.", "The phonons' mesh has 2,197 wavevectors, and a listed mode's share of the heat is that of all its equivalent wavevectors together. The modes nearest Γ also stand for the longer waves that the mesh misses, so their shares, and those of the lowest frequencies, depend on the mesh.", "Tunnelling between branches is in the conductivity, and is left out of the shares of the heat and of the medians. Tunnelling isn't calculated again for any figure in grains, with one isotope or without four-phonon scattering.", "The grains' walls are taken to scatter every phonon.", "The heat capacity and the diffusivity too are the vibrations' alone.", "The supercells' electrons are smeared by 0.2 eV, which weakens any anomaly that comes from the Fermi surface.", "Wavevectors q are in the reciprocal axes of the conventional cell.", "The values leave out spin–orbit coupling.", "The remaining notes are on the crystal's structure and ground state.", "r²SCAN puts the magnetic metals Cr, Fe and Co too low in energy beside many of their compounds, so one that has been made can seem unstable, most of all where that element is among its competing phases."], "caution": "Some of these results are doubtful; see the notes after them.", "structure": {"origin_choice": 2, "cell": {"a": 6.893}, "sites": [["Ta", "8a", 0.125, 0.125, 0.125], ["Cr", "16d", 0.5, 0.5, 0.5]], "relaxed_in": "r²SCAN", "starting_structure": "a calculated one from the Materials Project"}, "values": {"conductivity_W_per_m_K": 36, "isotopically_pure_conductivity_W_per_m_K": 37, "conductivity_in_100_nm_grains_W_per_m_K": 16, "lattice_thermal_diffusivity_mm2_per_s": 13, "isochoric_heat_capacity_MJ_per_m3_K": 2.76, "heat_carriers": {"median_free_path_nm": 140, "median_speed_km_per_s": 2.6, "median_lifetime_ps": 44, "percent_of_heat_capacity_that_carries_half_the_heat": 1.3}, "frequency_below_which_heat_is_carried_cm-1": {"50%": 67, "90%": 268}, "percent_of_heat_by_frequency_cm-1": {"0 to 50": 37, "50 to 100": 38, "100 to 150": 8, "150 to 200": 1, "200 to 250": 4, "250 to 300": 8, "over 300": 4}, "percent_of_heat_by_branch": {"1": 28, "2": 27, "3": 25, "4": 1, "5": 1, "6": 1, "7 to 18": 17}, "modes_that_carry_the_most_heat": [{"branch": 3, "at": "q = (1/13, 1/13, 1/13)", "equivalent_wavevectors": 8, "frequency_cm-1": 37, "speed_km_per_s": 5.7, "lifetime_ps": 200, "percent_of_heat": 6.1}, {"branch": 2, "at": "q = (1/13, 1/13, 1/13)", "equivalent_wavevectors": 8, "frequency_cm-1": 17, "speed_km_per_s": 2.7, "lifetime_ps": 650, "percent_of_heat": 4.4}, {"branch": 1, "at": "q = (1/13, 1/13, 1/13)", "equivalent_wavevectors": 8, "frequency_cm-1": 17, "speed_km_per_s": 2.7, "lifetime_ps": 650, "percent_of_heat": 4.4}, {"branch": 3, "at": "q = (2/13, 0, 0)", "equivalent_wavevectors": 6, "frequency_cm-1": 41, "speed_km_per_s": 5.3, "lifetime_ps": 200, "percent_of_heat": 3.8}, {"branch": 3, "at": "q = (3/13, 1/13, 1/13)", "equivalent_wavevectors": 24, "frequency_cm-1": 68, "speed_km_per_s": 4.9, "lifetime_ps": 62, "percent_of_heat": 3.0}, {"branch": 3, "at": "q = (2/13, 2/13, 0)", "equivalent_wavevectors": 12, "frequency_cm-1": 59, "speed_km_per_s": 5.2, "lifetime_ps": 83, "percent_of_heat": 2.5}, {"branch": 1, "at": "q = (3/13, 1/13, 1/13)", "equivalent_wavevectors": 24, "frequency_cm-1": 34, "speed_km_per_s": 2.8, "lifetime_ps": 150, "percent_of_heat": 2.4}, {"branch": 1, "at": "q = (2/13, 2/13, 0)", "equivalent_wavevectors": 12, "frequency_cm-1": 27, "speed_km_per_s": 2.6, "lifetime_ps": 270, "percent_of_heat": 2.0}], "heat_capacity_weighted_anharmonic_linewidth_percent_of_frequency": 0.25, "cubic_forces_at_classical_thermal_displacements_percent_of_harmonic": 8, "four_phonon_percent_of_heat_carrying_phonons_scattering": 2, "tunnelling_percent_of_conductivity": 1}, "ground_state": {"method": "r²SCAN", "program": "dft", "energy_above_hull_meV_per_atom": 60, "magnetic_order": "none"}, "notes_on_the_results": {"notes": ["Its phonons live so long that scattering by electrons, which is left out, may well dominate. So the conductivity may be several times too high, and fall too fast with temperature.", "The conductivity would be 2% higher without four-phonon scattering, and 3% lower in the relaxation-time approximation.", "Our own correction for the longest sound waves, which phono3py's mesh samples poorly, gives 11% of the conductivity.", "A separate calculation of its harmonic spectrum, by frozen waves, found no imaginary mode at its own wavevectors."]}, "run_times": {"this_property": ["Drawing of randomly displaced supercells: 1 s on 4 vCPUs (AMD EPYC).", "r²SCAN single point, 68 runs: from 11 s (18 atoms, 75 k-points) to 36 s (30 atoms, 80 k-points) on 16 vCPUs (AMD EPYC), summing to 22 min.", "r²SCAN single point, 14 runs (18 atoms): from 24 s to 41 s (both of those: 60 k-points) on 4 vCPUs (AMD EPYC), summing to 6.8 min.", "phono3py and FourPhonon, phonon Boltzmann transport with three-phonon scattering and randomly sampled four-phonon processes, after a fit of force constants to given forces (6 atoms, 2,197 three-phonon q-points): 79 s on 16 vCPUs (Intel Xeon).", "Together these used 6.6 vCPU-hours."]}}